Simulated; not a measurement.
{"formula": "Y2Cu16Zn", "space_group": "R3m", "property": "Bader charges", "method": {"name": "r²SCAN, with Bader's analysis of the density", "program": "our DFT code", "known_error": "In our tests on over 100 crystals, our DFT code's and VASP's mean charges of an element differed by 0.01 e in the median, and by about 0.3 e at most, in perchlorates, where our DFT code's match a calculation with all the electrons."}, "notes": ["Sites are numbered by element in the order of the structure's list, and are given only where an element's atoms differ by 0.05 e or more.", "A Bader charge is not an oxidation state: in a salt it's usually smaller, and in an alloy it also counts how the atoms share the space.", "Our own script averages the atoms' charges, and gives any maximum of the density on a bond between two like atoms of a non-metal or metalloid to those atoms.", "Electrons between the atoms, as in an electride, count as an atom's unless the density has a maximum there."], "values": {"mean_charges_e": {"Y": 1.77, "Cu": -0.23, "Zn": 0.17}, "charges_of_unlike_sites_e": {"Cu1": -0.1, "Cu2": -0.2, "Cu3": -0.27, "Cu4": -0.29, "Cu5": -0.22}, "mean_basin_volumes_Å3": {"Y": 15.0, "Cu": 13.4, "Zn": 13.1}}, "structure": {"cell": {"a": 8.467, "c": 12.41}, "sites": [["Y", "3a", 0, 0, 0], ["Y", "3a", 0, 0, 0.311], ["Cu", "3a", 0, 0, 0.5535], ["Cu", "9b", 0.1663, 0.8337, 0.4852], ["Cu", "9b", 0.1673, 0.8327, 0.1398], ["Cu", "9b", 0.1669, 0.8331, 0.8315], ["Cu", "18c", 0, 0.2959, 0.6515], ["Zn", "3a", 0, 0, 0.7502]], "relaxed_in": "r²SCAN", "starting_structure": "a calculated one from the Alexandria database"}, "ground_state": {"method": "r²SCAN", "program": "our DFT code", "energy_above_hull_meV_per_atom": 10, "magnetic_order": "none"}, "run_times": {"this_property": ["Our DFT code, r²SCAN single point with Bader charges (19 atoms, 400 k-points): 62 s on 16 vCPUs (Intel Xeon)."]}}